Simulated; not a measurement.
{"formula": "NbSBr3", "space_group": "C2/c", "property": "relaxed structure and formation energy", "method": {"name": "r²SCAN+rVV10", "program": "dft", "known_error": "On crystals of molecules or chains in our tests, it missed measured formation enthalpies by 0.07 eV per atom and volumes by 3% on average. Its competing phases and elements may have used any of our builds. Put on one zero, their energies agreed within 0.13 meV per atom in nine of ten, but about one magnetic run in fifty ended in another state."}, "notes": ["The hull is built from a list of measured and predicted phases of these elements, in the same method. Most of those were relaxed by a learned potential and then loosely by DFT, which in a few left the potential's cell as it was.", "In our tests the cohesive energies of 22 transition metals missed by 0.4 eV per atom on average, and a compound carries its elements' errors in proportion.", "A label such as Br1 counts that element's sites, in the structure's order.", "The formation energy is relative to bcc Nb, orthorhombic S₈ and solid Br₂."], "caution": "Some of these results are doubtful; see the notes after them.", "values": {"formation_energy_eV_per_atom": -1.022, "energy_above_hull_meV_per_atom": 21, "cohesive_energy_eV_per_atom": 3.88, "band_gap_eV": 1.07, "gap_is_direct": false, "least_direct_gap_eV": 1.09, "density_g_per_cm3": 4.39, "volume_Å3_per_atom": 27.57, "magnetic_order": "none", "dimensions_of_bonding": 1, "is_polar": false, "nearest_neighbours_Å": {"S–S": 2.03, "Nb–S": 2.44, "Nb–Br": 2.51}, "neighbours": {"Nb": "2 S at 2.44 and 2.50 Å, 5 Br at 2.51 to 2.73 Å and 1 Nb at 2.80 Å", "S": "1 S at 2.03 Å and 2 Nb at 2.44 and 2.50 Å", "Br1": "2 Nb at 2.66 and 2.73 Å (102° apart)", "Br2": "1 Nb at 2.51 Å", "Br3": "2 Nb at 2.59 and 2.72 Å (64° apart)"}, "lowest_mixture_of_other_formulas": [{"formula": "NbBr5", "space_group": "Pnma", "share_of_atoms": 0.56, "formation_energy_eV_per_atom": -1.008, "structure_is_from": "the Materials Project"}, {"formula": "NbS2Br2", "space_group": "C2/m", "share_of_atoms": 0.333, "formation_energy_eV_per_atom": -1.01, "structure_is_from": "the Materials Project"}, {"formula": "Nb3S5", "space_group": "P1", "share_of_atoms": 0.107, "formation_energy_eV_per_atom": -1.335, "structure_is_from": "the Materials Project"}], "energy_above_that_mixture_meV_per_atom": 21}, "structure": {"cell": {"a": 6.658, "b": 13.161, "c": 12.736, "beta": 98.81}, "sites": [["Nb", "8f", 0.0728, 0.0627, 0.1525], ["S", "8f", 0.1425, 0.1968, 0.2924], ["Br", "8f", 0.1552, 0.1006, 0.5336], ["Br", "8f", 0.1283, 0.3549, 0.912], ["Br", "8f", 0.2494, 0.05, 0.8062]], "relaxed_in": "r²SCAN+rVV10", "before_relaxation": {"source": "a calculated one from the Alexandria database", "space_group": "C2/c", "cell": {"a": 7.268, "b": 14.638, "c": 12.848, "beta": 96.23}, "sites": [["Nb", "8f", 0.069, 0.0588, 0.1504], ["S", "8f", 0.1291, 0.1807, 0.2893], ["Br", "8f", 0.1395, 0.0918, 0.5304], ["Br", "8f", 0.1503, 0.371, 0.917], ["Br", "8f", 0.2289, 0.0426, 0.7996]]}}, "notes_on_the_results": {"notes": ["DFT reaches this structure both by itself and after a learned potential has taken the relaxation's first steps. No distortion of lower symmetry was looked for, except any that an order of spins or orbitals brings, so the crystal may be unstable against one.", "Through its 2 S and 5 Br, Nb shares a face with 1 Nb, and an edge with 1 Nb.", "The strongest bonds, judged by their lengths, form chains, and the shortest contact between those is S–Br at 3.43 Å.", "Another structure of this formula, one built by analogy with a form of NbSeBr₃, in space group P2/c, is level with the crystal, and has nearly the same volume.", "No lower state came from starting with parallel or opposed spins.", "The band gap is indirect, from the zone-boundary point k = (0, 1, 0) to a point near k = (0.6, 0, 0). The least direct gap lies at the zone-boundary point k = (0, 1, 0). Here k is in the reciprocal axes of the conventional cell.", "At its size, the gap in r²SCAN+rVV10 is typically 20 to 40% too narrow, by our tests, and can be under half the real one."]}, "run_times": {"relaxation_and_ground_state": ["The learned potential PET-MAD, first guess at the structure, which DFT may not use (20 atoms): 12 s on 4 vCPUs (AMD EPYC).", "r²SCAN+rVV10 single point, 2 runs (20 atoms, 16 k-points, spin-polarised): 5 to 12 s each on 16 vCPUs.", "r²SCAN+rVV10 single point, 2 runs (20 atoms, 12 k-points, light settings): 11 s and 64 s (spin-polarised) on 4 vCPUs (Intel Xeon).", "r²SCAN+rVV10 relaxation, 4 runs (20 atoms): from 7 s (75 k-points, 2 steps) to 30 s (16 k-points, 10 steps) on 16 vCPUs, summing to 56 s.", "r²SCAN+rVV10 single point with band energies, 2 runs (20 atoms, 24 k-points): 8 s (bands at 69 k-points) and 17 s (bands at 39 k-points) on 16 vCPUs.", "Together these used 32 vCPU-minutes."]}}